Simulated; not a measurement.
{"formula": "KNdGeS4", "space_group": "P2_1", "property": "electric field gradients and quadrupole couplings", "method": {"name": "r²SCAN+rVV10", "program": "our DFT code", "known_error": "In our tests on 74 crystals, 83 quadrupole couplings of various elements lay typically 10% from the measured ones, and within 25% four times in five, though small ones can be far off."}, "notes": ["The gradients are for atoms at rest. Vzz is the tensor's principal value of largest size. A coupling is the size of eQVzz/h, for the isotope's tabulated quadrupole moment Q (Stone, IAEA, INDC(NDS)-0833, 2021). A site's number counts its element's sites in the structure's order.", "Any hyperfine field from the 4f moments of Nd is left out.", "The remaining notes are on the crystal's structure and ground state.", "Nd is calculated as trivalent, with its 4f electrons held in the core, so their moment and levels are left out. Its PAW file is pslibrary's, regenerated with an added f projector that was set by agreement with VASP.", "The gap in r²SCAN+rVV10 is usually too narrow, but the 4f levels that are left out, above all Pr's and Tb's, can really lie inside a wide gap, and make the real one narrower still."], "structure": {"cell": {"a": 6.591, "b": 6.696, "c": 8.566, "beta": 107.71}, "sites": [["K", "2a", 0.2331, 0, 0.4353], ["Nd", "2a", 0.2706, 0.0131, 0.9467], ["Ge", "2a", 0.2804, 0.4831, 0.1843], ["S", "2a", 0.0823, 0.4804, 0.3467], ["S", "2a", 0.0818, 0.4322, 0.9273], ["S", "2a", 0.4767, 0.7433, 0.7693], ["S", "2a", 0.4833, 0.7525, 0.2157]], "relaxed_in": "r²SCAN+rVV10", "starting_structure": "a calculated one from the Materials Project"}, "values": {"sites": {"K": {"Vzz_1e21_V_per_m2": 0.83, "asymmetry": 0.23, "Vzz_axis": "at 56° to its shortest bond (to S)", "isotope": "39K", "quadrupole_coupling_size_MHz": 1.21, "highest_NQR_line_MHz": 0.61}, "Nd": {"Vzz_1e21_V_per_m2": null}, "Ge": {"Vzz_1e21_V_per_m2": -3.03, "asymmetry": 0.56, "isotope": "73Ge", "quadrupole_coupling_size_MHz": 14.4, "highest_NQR_line_MHz": 2.33}, "S1": {"Vzz_1e21_V_per_m2": 14.7, "asymmetry": 0.17, "isotope": "33S", "quadrupole_coupling_size_MHz": 24.7, "highest_NQR_line_MHz": 12.4}, "S2": {"Vzz_1e21_V_per_m2": 12.2, "asymmetry": 0.24, "isotope": "33S", "quadrupole_coupling_size_MHz": 20.5, "highest_NQR_line_MHz": 10.3}, "S3": {"Vzz_1e21_V_per_m2": 12.0, "asymmetry": 0.09, "isotope": "33S", "quadrupole_coupling_size_MHz": 20.2, "highest_NQR_line_MHz": 10.1}, "S4": {"Vzz_1e21_V_per_m2": 12.5, "asymmetry": 0.07, "isotope": "33S", "quadrupole_coupling_size_MHz": 21.0, "highest_NQR_line_MHz": 10.5}}}, "ground_state": {"method": "r²SCAN+rVV10", "program": "our DFT code", "energy_above_hull_meV_per_atom": 0, "magnetic_order_without_4f_moments": "none"}, "notes_on_the_results": {"notes": ["In 10²¹ V/m², Vzz comes out as −7.59 (asymmetry 0.60) at Nd. That isn't given as a value, since the 4f electrons are frozen as a round shell, which leaves out their own gradient."]}, "run_times": {"this_property": ["Our DFT code, r²SCAN+rVV10 single point with electric field gradients (14 atoms, 120 k-points): 17 s on 16 vCPUs (AMD EPYC)."]}}